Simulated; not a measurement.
{"formula": "Ca2YAu6", "space_group": "C2/m", "property": "optical response and colour of a metal", "method": {"name": "r²SCAN", "program": "dft", "known_error": "In our tests on 21 metals, its reflectance near 633 nm missed the measured one by 4 percentage points in the median, but by 19 to 28 in copper, TiN and AuAl₂, and in an earlier test by 38 in VN."}, "notes": ["The spectrum is that of independent particles, without local fields or spin–orbit coupling. The free electrons' damping isn't calculated, but taken as 0.1 eV. The transitions between bands are smeared by 0.1 eV, and their lifetimes, which would smooth peaks and dips, are left out.", "A reflectance is a flat surface's at normal incidence, and the colour is that of its mirror reflection in daylight. They and ε are means over polarisations. The film is free-standing and has that mean ε, and the sunlight is AM1.5G. The sphere is far smaller than the wavelength, and a value for a range is a mean over photon energy.", "r²SCAN puts the filled d bands of Au too high, so any transitions from them begin too low, in a true metal by some tenths of an eV.", "The lowest plasmon is taken as the first energy at which ε₁ rises through zero with an ε₂ under 2, or under 5 if that zero is sharp. The strongest peak of energy loss can lie far higher. Over 8 eV ε₁ often grazes zero, so the plasmon can be many eV wide, and another zero could have counted. Its energy hasn't been tested against measurement."], "structure": {"cell": {"a": 5.255, "b": 15.9, "c": 5.241, "beta": 119.3}, "sites": [["Ca", "4g", 0, 0.3336, 0], ["Y", "2c", 0, 0, 0.5], ["Au", "4i", 0.3419, 0, 0.1701], ["Au", "8j", 0.1679, 0.1649, 0.3395]], "relaxed_in": "r²SCAN", "starting_structure": "a calculated one from the Alexandria database"}, "values": {"unscreened_plasma_energy_of_free_electrons_eV": 3.88, "least_unscreened_plasma_energy_over_polarisations_eV": 3.37, "polarisation_of_plasmon_and_onset": "in the direction in which the crystal conducts best", "lowest_plasmon_eV": 10.84, "interband_onset_eV": null, "reflectance_percent": {"450 nm": 47, "550 nm": 52, "633 nm": 55, "650 nm": 56}, "permittivity_at_633_nm": {"ε1": -4.3, "ε2": 15}, "interband_ε2": {"0.5 eV": 61, "0.75 eV": 45, "1 eV": 32, "1.25 eV": 28, "1.5 eV": 20, "2 eV": 14, "3 eV": 8.5, "5 eV": 6.2}, "plasmonic_quality_−ε1/ε2_at_633_nm": 0.3, "colour_CIELAB": {"L*": 77, "a*": 1, "b*": 5, "C*": 5}, "sunlight_absorbed_by_an_opaque_piece_percent": 41, "daylight_through_a_10_nm_film_percent": 33, "width_of_hyperbolic_range_eV": 0.0, "absorption_of_a_small_sphere_in_water_um2_per_um3": {"400 to 700 nm": 23, "700 to 1350 nm": 6.0}, "mean_interband_ε2_from_800_to_2500_nm": 35}, "ground_state": {"method": "r²SCAN", "program": "dft", "energy_above_hull_meV_per_atom": 87, "magnetic_order": "none"}, "notes_on_the_results": {"notes": ["The free electrons' plasma energy is 3.88 eV (4.5 along c, 3.7 perpendicular to the bc plane and 3.4 along b). The plasmon is given for light polarised in the direction in which the crystal conducts best. That polarisation's ε₁ first rises through zero at 2.93 eV, but with an ε₂ of 7.5 that is too damped to count as a plasmon. The lowest zero that is sharp, or has little loss, is the plasmon at 10.84 eV.", "For light polarised in the direction in which the crystal conducts best, the ε₂ of the transitions between bands is already over 1 at 0.3 eV, the lowest energy that is looked at, so no onset is given. A clear window, in which it stays under 1 just above the plasmon, is looked for only where the plasmon lies under 5 eV.", "At 633 nm, by axis, ε is −7.3 + 20i along b, −6.9 + 12i at 10° from c and 1.3 + 12i at 39° from a. Depending on the polarisation, the reflectance runs from 45 to 62%, a contrast of 17 points.", "The absorption of a small sphere of it in water has no strong, clear peak between 0.5 and 5 eV, but rises to 61 μm² per μm³ by 5 eV. The sphere's plasmon needs ε₁ near −3.5 and a small ε₂.", "From 1.74 eV to 4.18 eV, ε₁ is negative for one polarisation and positive for another, and that is the widest of several such stretches. But to count as hyperbolic it has to be larger in size than ε₂ in both, and no such range is 0.05 eV wide. Within that stretch it comes nearest at 2.76 eV, where ε is −7.3 + 9.8i along b and 2.9 + 11i at 6° from a."]}, "run_times": {"this_property": ["r²SCAN single point with independent-particle optics (9 atoms, 375 k-points, 144 bands, k·p interpolation between the k-points): 67 s on 16 vCPUs (AMD EPYC)."]}}